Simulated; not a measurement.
{"formula": "LaAuGa2", "space_group": "Cmcm", "property": "Bader charges", "method": {"name": "r²SCAN, with Bader's analysis of the density", "program": "our DFT code", "known_error": "In our tests on over 100 crystals, our DFT code's and VASP's mean charges of an element differed by 0.01 e in the median, and by about 0.3 e at most, in perchlorates, where our DFT code's match a calculation with all the electrons."}, "notes": ["A Bader charge is not an oxidation state: in a salt it's usually smaller, and in an alloy it also counts how the atoms share the space.", "Our own script averages the atoms' charges, and gives any maximum of the density on a bond between two like atoms of a non-metal or metalloid to those atoms.", "Electrons between the atoms, as in an electride, count as an atom's unless the density has a maximum there.", "The values leave out spin–orbit coupling."], "caution": "The crystal's structure or ground state is in some doubt; see the notes after the results.", "structure": {"cell": {"a": 4.73, "b": 10.566, "c": 6.71}, "sites": [["La", "4c", 0, 0.0999, 0.25], ["Au", "4c", 0, 0.8003, 0.25], ["Ga", "8f", 0, 0.3814, 0.0553]], "relaxed_in": "r²SCAN", "starting_structure": "a calculated one from the Alexandria database"}, "values": {"mean_charges_e": {"La": 1.47, "Au": -1.17, "Ga": -0.15}, "mean_basin_volumes_Å3": {"La": 21.6, "Au": 25.1, "Ga": 18.5}}, "ground_state": {"method": "r²SCAN", "program": "our DFT code", "energy_above_hull_meV_per_atom": 59, "magnetic_order": "none"}, "notes_on_the_results": {"notes": ["The remaining notes are on the crystal's structure and ground state.", "Another structure of this formula, one from Alexandria in space group Cmcm too but with its atoms arranged differently, lies 50 meV per atom below the crystal."]}, "run_times": {"this_property": ["Our DFT code, r²SCAN single point with Bader charges (8 atoms, 576 k-points): 68 s on 4 vCPUs (Intel Xeon)."]}}